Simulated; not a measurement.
{"title": "A matched pair for the selective deposition of B-doped Si or SiGe: BCl₃, with no inhibitor, on bare Si and on SiOCH", "precursor": "BCl₃ [boron trichloride]", "series": ["Selective deposition: each precursor, with no inhibitor, on two surfaces. The first is bare Si(100), with buckled dimers (p(2×2)), and the second is methylated amorphous SiO₂ (a model of SiOCH), with 2.8 Si–CH₃ and 1.4 OH per nm²", "Selective deposition: BCl₃ [boron trichloride], with no inhibitor, on two surfaces. The first is bare Si(100), with buckled dimers (p(2×2)), and the second is each member in turn"], "method": "Plane-wave PAW DFT, on periodic slabs. Learned potentials quenched any glass and proposed the poses and paths, and r²SCAN+rVV10 refined the lowest, so it gives the structures, bond lengths and charges. The other functionals' energies are single points on those structures, with hybrids only where the slab has a gap. A lower pose or path may exist, and only a few sorts of first reaction were searched.", "known_errors": "Such calculations failed our test of whether they predict a measured selectivity. A kinetic rule, which we fixed beforehand, turned their energies into a call of growth on one surface, on the other, or with no selectivity. It was right for 22 of 50 published cases (44%), where always saying “no selectivity” is right for 25. Of the 25 selective cases it got 6 and had 3 backwards, and it called 9 of the other 25 selective. Where all the functionals agreed it was right for 19 of 38. On 24 further cases it got 11, as does that same guess. This tests the slabs, the energies and that rule together, and says nothing of any one energy's accuracy. The simpler comparisons of rates that are given here weren't tested themselves, and neither they nor the methods' agreement should be read as a forecast of whether or where a film grows. Each surface is one small, ideal patch, which is taken to stay as it is. A rate is that of the most reactive site that was found, however scarce, so a face with few such sites can seem as reactive as one with many. Steps, grain boundaries, dirt, later reactions, the precursor's decomposition in the gas and the growth of nuclei are left out, so a ratio of first steps' rates isn't a film's selectivity. This method's transition states missed our check against measurements: r²SCAN+rVV10 put 18 of 19, mostly of small molecules on silicon and metals, lower against the gas than experiments do, and was off by 0.38 eV on average (76% of their mean size, or 3.7 decades in a rate at 250 °C), and rev-vdW-DF2 by 0.30 eV (59%). A second check judged r²SCAN+rVV10's mean errors by pass marks that we fixed beforehand. Its measurements are mostly of small molecules, and its desorptions mostly of weakly bound ones, near 200 K. The 55 free-energy barriers to desorption from metals were 22% off, mostly too high, which passes, but is no better than guessing one value for all (rev-vdW-DF2 was 30% off, mostly too low, and misses). Without Au and Ag r²SCAN+rVV10's error is 32%, which would miss. The 31 on bare oxides and graphite were 18% off, which passes (rev-vdW-DF2 was 29% off, and misses). The 20 prefactors of desorption were 1.5 decades off, mostly too high, which only just passes, but is no better than guessing one value for all. The 16 free-energy barriers to a first reaction on metals were 26% off, mostly too low, which misses (rev-vdW-DF2 was 26% off, mostly too low, and misses). The 14 free-energy barriers to a layer's decomposition on metals were 51% off, mostly too high, which misses, and is no better than guessing one value for all (rev-vdW-DF2 was 50% off, and misses). The worst was four times too high, in a perfect layer that left its fragments no free site, and 3 more layers gave no value. The 10 chances that a precursor reacts at a collision were 4.2 decades off, too high in 8, which misses, and is no better than guessing one value for all (rev-vdW-DF2 was 4.0 decades off, too high in 8, and misses). About half of those references are our estimates from the dose that saturates a face, whereas the calculation is for its best site. The 12 chances that H₂ or CH₄ reacts at a collision with a metal were 1.6 decades off, too high in 12, which passes (rev-vdW-DF2 was 1.0 decades off, too high in 10, and passes). The 43 full layers' densities were 27% off, which misses. On metals the outcome was right for 42 of 43 molecules that react on heating, and 18 of 27 that leave whole, which misses. Another 5 of its slowest cases hadn't ended. No rate was checked for a precursor of Mo, Ru or Hf, on a native oxide, or for any precursor on a layer. The SiOCH slab may not be in its lowest form. ", "definitions": "Energies are electronic ones, in eV, with no zero-point term. A binding energy, a top and a reaction energy count from the surface and the molecule apart, and are negative where they lie lower. A reaction's top is its highest saddle, or what stands in for one, and its products may lie higher still. Its barrier is that top above the whole molecule's bound state, as it's given. No barrier was searched between that state and the gas or a path's start, so the desorption barrier is taken as the binding's size. A reaction's values are those of the site where its path was followed, and its product may lie lower at another. A table of the fastest reaction's rates takes each method's own fastest at each temperature. A star marks what is bound to the surface, and ·H a molecule or ligand that has taken up a hydrogen.", "rates": {"about": "Rates are by transition-state theory, from each named method's energies on r²SCAN+rVV10's structures, with a value for each temperature. The spread is the range of the methods' logarithms. rev-vdW-DF2 and optB88-vdW are close kin, so their agreement shows little. Gases are ideal, with their translation, rigid rotation, symmetry number and spin. Calculated vibrations are r²SCAN+rVV10's harmonic ones, of the whole molecule and of the surface's light atoms that it engages. A small imaginary one counts as real, and any under 50 cm⁻¹ is raised to that. Every site is taken to cover 0.2 nm², to match the calculated one, to ignore its neighbours and to trap each molecule that strikes it while it's empty. Desorption follows from that by detailed balance. “At once” marks a constant over kT/h, about 10¹³ s⁻¹, where this theory fails and no spread is given. A reaction's rate is how fast an unreacted site is converted for good, if that were its only reaction. A product can fall back until its by-product leaves, or until a further step uses it up, which is assumed to take a second. Only the time that a site spends unreacted is counted, so a rate can exceed that step's. A reaction with no barrier, whose product lies below the bound molecule, is taken straight from the gas, with no wait as that molecule, so its rate is an upper limit. The rate includes the wait for a molecule, so it can't exceed the collisions, and methods that all reach that limit may still differ on the barrier. Tunnelling, other conformers and a weakly bound molecule's free gliding are left out, so the spread isn't the whole error. These are single steps on an ideal face, and not rates of growth.", "celsius": [400, 500, 600], "pressures_Pa": {"precursor": 10}}, "surfaces": {"bare Si": {"is": "bare Si(100), with buckled dimers (p(2×2))", "note": "The p(2×2) buckling stands in for the real face's closely related c(4×2).", "slab's_band_edges_from_the_vacuum_eV": {"r²SCAN+rVV10": {"highest_filled": -5.35, "lowest_empty": -4.9}, "HSE06-D3(BJ)": {"highest_filled": -5.51, "lowest_empty": -4.7}}}, "SiOCH": {"is": "methylated amorphous SiO₂ (a model of SiOCH), with 2.8 Si–CH₃ and 1.4 OH per nm²", "note": "This is one patch of 1.5 nm² of one glass, whose sites differ from each other and from other patches'. It has strained small rings, and hollows about 5 Å deep. Its methyls are all on top, where a real low-k film also has them inside, and often pores.", "slab's_band_edges_from_the_vacuum_eV": {"r²SCAN+rVV10": {"highest_filled": -7.73, "lowest_empty": -1.43}, "HSE06-D3(BJ)": {"highest_filled": -8.57, "lowest_empty": -1.24}}}}, "precursor_on_the_clean_surfaces": {"bare Si": {"cell": "1.18 nm², 72 atoms before the gas, 2×2 k-points and 510 eV", "whole_molecule": {"held_by": "1 bond between its B and the face's Si", "shortest_distances_Å": {"its B to the face's Si": 2.09}, "its_most_stretched_bond": "B–Cl, by 8%", "binding_energy_eV": {"r²SCAN+rVV10": -1.0, "rev-vdW-DF2": -0.99, "optB88-vdW": -1.11, "HSE06-D3(BJ)": -1.16, "spread": "0.17 eV (17%)"}, "vibrations": "calculated", "desorption": {"log10_prefactor_per_second_at_500_C": 15.9, "log10_rate_constant_per_second": {"r²SCAN+rVV10": [9.6, 10.4, 11.0], "rev-vdW-DF2": [9.6, 10.4, 11.1], "optB88-vdW": [8.8, 9.7, 10.4], "HSE06-D3(BJ)": [8.4, 9.3, 10.1], "spread": [1.2, 1.1, 1.0]}}}, "fastest_reaction_by_r²SCAN+rVV10_at_500_C": {"equation": "BCl₃ → BCl₂* + Cl*", "doubts": ["Some of these results are doubtful; see the notes after them."], "sort": "scission of its B–Cl bond", "reaction_energy_eV": {"r²SCAN+rVV10": -2.37, "rev-vdW-DF2": -2.16, "optB88-vdW": -2.31, "HSE06-D3(BJ)": -2.45, "spread": "0.29 eV (12%)"}, "vibrations": "calculated", "notes_on_the_results": {"doubts": ["No barrier was found on the path to its product. By r²SCAN+rVV10 at 500 °C its product mostly falls back, so its rate rests on the assumed further step, and would be higher if that is quicker."]}}, "log10_rate_of_the_fastest_reaction_per_site_per_second": {"r²SCAN+rVV10": [4.2, 2.9, 1.2], "rev-vdW-DF2": [3.4, 1.5, 0.0], "optB88-vdW": [4.1, 2.5, 0.9], "HSE06-D3(BJ)": [4.3, 3.3, 1.7], "spread": [0.9, 1.8, 1.7]}}, "SiOCH": {"cell": "1.45 nm², 109 atoms before the gas, 1×1 k-points and 540 eV", "whole_molecule": {"held_by": "1 bond between its B and the face's O and 1 hydrogen bond between its Cl and the face's H", "shortest_distances_Å": {"its B to the face's O": 1.6, "its Cl to the face's H": 2.43}, "its_most_stretched_bond": "B–Cl, by 5%", "bader_charge_of_the_bound_molecule_e": -0.03, "binding_energy_eV": {"r²SCAN+rVV10": -0.46, "rev-vdW-DF2": -0.32, "optB88-vdW": -0.46, "HSE06-D3(BJ)": -0.52, "ωB97M-V": -0.54, "spread": "0.22 eV (48%)"}, "vibrations": "calculated", "desorption": {"log10_rate_constant_per_second": {"r²SCAN+rVV10": ["at once", "at once", "at once"], "rev-vdW-DF2": ["at once", "at once", "at once"], "optB88-vdW": ["at once", "at once", "at once"], "HSE06-D3(BJ)": ["at once", "at once", "at once"], "ωB97M-V": ["at once", "at once", "at once"]}}}, "fastest_reaction_by_r²SCAN+rVV10_at_500_C": {"equation": "O–H* + BCl₃ → O–BCl₂* + HCl", "sort": "exchange of its Cl with the face's O–H", "lengths_at_its_top_Å": {"O–H, parting": 1.22, "H–Cl, forming": 1.55, "B–O, forming": 1.47}, "barrier_eV": {"r²SCAN+rVV10": 0.6, "rev-vdW-DF2": 0.51, "optB88-vdW": 0.54, "HSE06-D3(BJ)": 0.64, "ωB97M-V": 0.77, "spread": "0.26 eV (43%)"}, "top_eV": {"r²SCAN+rVV10": 0.14, "rev-vdW-DF2": 0.19, "optB88-vdW": 0.08, "HSE06-D3(BJ)": 0.12, "ωB97M-V": 0.23, "spread": "0.15 eV (107%)"}, "reaction_energy_with_the_by_product_in_the_gas_eV": {"r²SCAN+rVV10": -0.67, "rev-vdW-DF2": -0.62, "optB88-vdW": -0.74, "HSE06-D3(BJ)": -0.71, "ωB97M-V": -0.74, "spread": "0.12 eV (18%)"}, "desorption_barrier_of_the_by_product_eV": {"r²SCAN+rVV10": 0.13, "rev-vdW-DF2": 0.12, "optB88-vdW": 0.18, "HSE06-D3(BJ)": 0.15, "ωB97M-V": 0.11, "spread": "0.07 eV (54%)"}, "vibrations": "calculated", "log10_prefactor_per_second_at_500_C": 13.1}, "log10_rate_of_the_fastest_reaction_per_site_per_second": {"r²SCAN+rVV10": [-0.5, -0.4, -0.3], "rev-vdW-DF2": [-0.9, -0.7, -0.6], "optB88-vdW": [-0.1, 0.0, 0.1], "HSE06-D3(BJ)": [-0.4, -0.3, -0.2], "ωB97M-V": [-1.2, -1.0, -0.8], "spread": [1.1, 1.0, 0.9]}}}, "comparison": {"about": "These are calculated steps on ideal slabs, and no forecast of whether or where a film grows, even where the methods agree. A rule that we built on such steps called 22 of 50 published cases of selective deposition rightly (44%), where always saying “no selectivity” gets 25. What follows comes from the same states as the rates above. The precursor's uptake is how often an empty site gains it for at least a second. Where the bound molecule stays that long, every collision is assumed to count, less any that a calculated saddle before that state turns back. Otherwise it's the collisions times the chance of its likeliest reaction that leaves its central atom there. It has a range where a product can fall back or carry that atom off, or where the whole molecule, if it ignored its neighbours, would fill most sites but leaves within a second, as the further step that uses that state up takes a second or no time. Where r²SCAN+rVV10 has a by-product leave within that second, its calculated exit is the further step, and gives no range.", "log10_of_the_precursor's_uptake_on_bare Si_over_that_on_SiOCH": {"r²SCAN+rVV10": [4.8, "3.3 to 4.7", "1.5 to 4.5"], "rev-vdW-DF2": [4.4, "2.3 to 5.0", "0.6 to 4.8"], "optB88-vdW": [4.2, "2.5 to 4.2", "0.8 to 4.1"], "HSE06-D3(BJ)": [4.7, 3.6, "1.9 to 4.4"], "spread": [0.6, 1.4, 1.3]}, "at_500_C": "By r²SCAN+rVV10, on bare Si the precursor is taken up by reacting (BCl₃ → BCl₂* + Cl*), at about 10^3 s⁻¹, or at about 10^4 s⁻¹ if that product, which can fall back, is used up at once. On bare Si DFT didn't search for a barrier on the way to that path's start, so the rate may be too high. On SiOCH the precursor is taken up by reacting (O–H* + BCl₃ → O–BCl₂* + HCl), at about 10^0 s⁻¹. Its calculated uptake is at least tenfold faster on bare Si by all 4 methods. It's over 1 s⁻¹ on both by optB88-vdW."}, "run_times": {"about": "Measured hours of all the calculations that this pair draws on, most of which other records share. A card is a GPU.", "programs": ["dft", "dft", "PET-MAD-S 1.6.0", "simple-dftd3 1.7"], "r²SCAN+rVV10": {"core_hours": 46.21}, "rev-vdW-DF2": {"core_hours": 3.75}, "optB88-vdW": {"core_hours": 2.38}, "HSE06-D3(BJ)": {"core_hours": 13.13}, "ωB97M-V": {"core_hours": 10.88, "card_hours": 0.01}, "searches, and other runs": {"core_hours": 46.42, "card_hours": 0.05}}}